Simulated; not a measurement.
{"formula": "CaSc2TiO6", "space_group": "R3", "property": "point defect", "of": {"defect": "Sc on Ti's site"}, "method": {"name": "r²SCAN supercell at one k-point, searched from several starting structures in PBEsol, relaxed in VASP, given its energies by single points in our DFT code, corrected for its size, and set against HSE06's band edges", "program": "VASP 6.6.1 for the supercells' structures, with our DFT code for their energies, our DFT code for the band edges and the permittivity, and pydefect 0.10.1 for the correction", "known_error": "This sort of defect wasn't checked systematically, but donors' levels deeper than 0.1 eV were 0.4 eV from measured ones on average, and anion vacancies' 0.6 eV, and localised holes were up to 0.8 eV too deep; formation energies were 0.5 eV off for Schottky and Frenkel pairs, nearly all in halides, and a like calculation of neutral oxygen vacancies was 0.8 eV off. All those tests but the oxygen vacancies' had VASP's energies for the supercells, and not our DFT code's. The cells weren't relaxed again in our DFT code, which would usually change the energies only slightly. A capture's relaxation and emission peak are more sensitive to that."}, "notes": ["Charges from +1 to −1 were calculated, in a supercell of 60 atoms whose images lie 9.5 Å apart. There, at one mean-value k-point, away from Γ, VASP relaxed nine defect structures with PBEsol, and then, with r²SCAN, the best at each charge that the defect held. A relaxation stops, often at its first step in the second functional, once it is predicted to gain under 4 meV more in the first or 8 meV in the second, and that gain is counted. One that runs out of steps may have up to 50 meV left. The size correction (after Kumagai and Oba) uses a static permittivity of 21 to 22 by axis.", "Where Sc has a partly filled d or f shell, its levels are less sure, since r²SCAN misplaces such a shell.", "Only the nearest neighbours are listed, so longer bonds may be left out. In such a compound of Ti, HSE06's gap may be too wide as well as too narrow, and the levels' depths err with it. The edges' error also passes into the formation energies of charged states, and of those with a shallow or localised carrier.", "The remaining notes are on the crystal's structure and ground state.", "In a wide-gap oxide of Ti, V, Nb, Ta, Mo or W, the gap in r²SCAN is typically 0 to 15% below the measured edge of absorption, by our tests."], "caution": "Some of these results are doubtful; see the notes after them.", "structure": {"cell": {"a": 5.356, "c": 14.302}, "sites": [["Ca", "3a", 0, 0, 0], ["Sc", "3a", 0, 0, 0.2195], ["Sc", "3a", 0, 0, 0.7236], ["Ti", "3a", 0, 0, 0.5177], ["O", "9b", 0.0182, 0.3345, 0.1246], ["O", "9b", 0.0786, 0.7088, 0.2828]], "relaxed_in": "r²SCAN", "starting_structure": "a calculated one from the Alexandria database"}, "values": {"host_band_gap_eV": 5.21, "stable_charges": null, "transition_levels": [{"charges": "0/-1", "above_valence_band_eV": null, "below_conduction_band_eV": null}], "formation_energy_with_fermi_level_at_valence_band_top_eV": {"+1": null, "0": 1.26, "-1": 2.22}, "formation_energy_with_fermi_level_in_mid_gap_eV": -0.39, "growth_for_these_energies": {"favours_the_defect": "most", "chemical_potentials_from_elements_at_0_K_eV": {"Sc": -7.99, "Ti": -8.48}, "in_equilibrium_with": ["the phases into which the crystal would decompose, in its place", "O₂ gas at 1000 K and 1 bar", "solid Sc₂O₃ from the Materials Project", "solid CaTiO₃ from the Materials Project", "solid CaSc₂O₄ from the Materials Project"]}, "opposite_growth": {"chemical_potentials_from_elements_at_0_K_eV": {"Sc": -3.26, "Ti": -1.52}, "in_equilibrium_with": ["the phases into which the crystal would decompose, in its place", "solid Sc₂O₃ from the Materials Project", "solid Ti₂O₃ from the Materials Project"], "adds_to_formation_energy_eV": 2.22}, "unpaired_electrons": {"0": 1, "-1": 0}, "capture_of_a_carrier": {"charge_before": 0, "captures": "electron", "zero_phonon_line_eV": 4.25, "relaxation_energy_eV": 1.22, "mean_phonon_energy_meV": 63, "huang_rhys_factor": 19.5, "classical_barrier_to_nonradiative_capture_eV": 1.88, "emission_peak_if_radiative_eV": 3.03, "emission_width_at_300_K_eV": 0.71}}, "ground_state": {"method": "r²SCAN", "program": "our DFT code", "energy_above_hull_meV_per_atom": 74, "magnetic_order": "none"}, "notes_on_the_results": {"notes": ["Aligned by the mean electrostatic potential, HSE06's valence-band top lies 0.70 eV below r²SCAN's, and its conduction-band bottom 0.61 eV above r²SCAN's, whose gap is 3.90 eV with the supercell's settings. Unless it is said below, a deep level stays put while those edges move, so its depth changes by that edge's shift.", "The formation energies and levels are from single points in our DFT code with r²SCAN, at the same k-point, on the structures that VASP relaxed: the perfect cell's and the defect's at charges of +1, 0 and −1, and also as the trapped hole distorts it. The elements' energies are our DFT code's too, as the chemical potentials are. The structures, the spins, the orbitals that decide which states count and the relaxation that follows a capture are VASP's. So are r²SCAN's own gap and band edges above, and the energy by which the perfect crystal traps a carrier, which therefore compares only roughly with the energies here.", "At the level (0/−1) the hole is localised on a pair of O that were 2.65 Å apart. Its energy is taken from the orbital that it empties, in the distorted cell with that orbital filled, since r²SCAN would spread it out, and moves with the valence-band top from r²SCAN to HSE06. It isn't known whether the defect can turn positive, since no starting structure put a second hole into the first one's distortion.", "At a charge of −1, it has 6 O at 2.08 to 2.15 Å, where Ti had 6 O at 1.93 to 2.05 Å. At a charge of 0 the defect has the localised hole. It is shared by two O, which close from 2.65 to 2.35 Å and hold 42% and 40% of its orbital.", "At a charge of +1 it or the atoms near it can rearrange, but the best such structure that was found didn't come out stable: it has 6 O at 1.98 to 2.19 Å, where Ti had 6 O at 1.93 to 2.05 Å, and lies 0.3 Å off the site, and two O have formed a bond of 1.54 Å.", "These energies put the crystal 74 meV per atom above its competing phases of other formulas, so it is taken as level with them, which narrows the chemical potentials' range or fixes them.", "At a charge of 0 the defect can capture an electron from the conduction-band bottom, which frees 4.25 eV. The atoms then move, by 2.2 amu^½ Å in mass-weighted distance, and give 1.22 eV to phonons, so the emission peaks at 3.03 eV. Of that relaxation, 0.35 eV is the correction for the cell's size, mostly for the ions' polarisation beyond it. The motion and its forces are only those within the cell. By the forces that set off that motion, the phonons' mean energy is 63 meV, and so the Huang–Rhys factor is 19. That makes the band 0.65 eV wide at half its height in the cold, and 0.71 eV at 300 K. The two states' parabolas cross 1.9 eV up, which is the classical barrier to capture without light. Any error in HSE06's gap passes into these energies. Stiff modes rule the phonons' mean energy, so the Huang–Rhys factor is a lower bound. The electron is taken from its band's edge, though by this method it first traps itself in this crystal, by 0.83 eV, which would lower the zero-phonon line by as much. In our tests in GaN, this method's emission peaks were 0.15 to 0.9 eV too low.", "By this method a hole also traps itself in the perfect crystal, by 0.67 eV, so no more than the rest of its depth binds it to the defect.", "O₂ is taken as no richer than at 1000 K and 1 bar, and all else is at 0 K. With the Fermi level less than 2.99 eV below the conduction-band bottom its energy is below zero, so it would form until it had pushed the Fermi level back. No growth is in equilibrium with so unstable a crystal. Its own atoms' chemical potentials are on average 0.07 eV higher than those that are used, and one element's may be many times that, which would shift the formation energies, but not the levels.", "With two or more holes, this defect may have a lower structure than the search found, since two O atoms can then bond, and not every pair was tried. So the values that this is likeliest to change aren't given, and the others are for the structures that were found."]}, "run_times": {"this_property": ["Our DFT code, r²SCAN single point (10 atoms, 98 k-points): 8 s on 4 vCPUs (Intel Xeon).", "Our DFT code, HSE06 single point with band energies (10 atoms, 50 k-points, bands at 3 k-points): 33 s on 16 vCPUs (AMD EPYC).", "Our DFT code, r²SCAN single point with band energies (10 atoms, 196 k-points, bands at 4 k-points): 16 s on 4 vCPUs (AMD EPYC).", "Our DFT code, r²SCAN DFPT Γ-point phonons, permittivity and Born charges with their ground state (10 atoms, 98 k-points, further k-points of its own for the field's response): 20 s on 16 vCPUs (AMD EPYC).", "pydefect, finite-size charge corrections, 14 runs: 2 to 3 s each on 4 vCPUs (AMD EPYC), summing to 32 s.", "Our DFT code, r²SCAN single point, 5 runs (60 atoms, 1 k-point): from 12 s to 32 s (spin-polarised) on 4 vCPUs (Intel Xeon), summing to 92 s.", "Our DFT code, r²SCAN single point with band energies (10 atoms, 196 k-points, bands at 16 k-points): 13 s on 4 vCPUs (Intel Xeon).", "Its runs, timed or not, include those on the perfect crystal, and any on an element, but not those behind its hull of competing phases."]}}